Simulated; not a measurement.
{"formula": "Na6AmO6", "space_group": "R-3", "property": "altermagnetism and spin splitting", "method": {"name": "r²SCAN", "program": "dft", "known_error": "Its classing of a given order agreed with a second analysis for all 137 antiferromagnets in our tests, so it is as sure as the calculated order and structure."}, "notes": ["These values belong to the calculated collinear order, which may well not be the real one, and another order would have others.", "The values leave out spin–orbit coupling.", "The remaining notes are on the crystal's structure and ground state.", "Nearly all the compounds of Am from which the hull is built are copies of like elements' compounds, so a missing competing phase is likelier than usual.", "A partly filled 5f shell has several states in r²SCAN, and a calculation can end in one that is up to 0.1 eV per atom above the lowest, with another gap and another ranking of the magnetic orders. In our tests against measurement, r²SCAN bound trivalent americium too weakly, by about 0.8 eV for each Am atom, and tetravalent by 0.4. So it can make americium divalent where it really isn't.", "The moments on americium are the spins alone, without the orbital moment, which opposes the spin and is usually as large or larger. The real moments on americium, and their order, may be quite different, or they may vanish.", "r²SCAN puts the filled 5f levels of americium too high and the empty ones too low, so the real gap may be much wider than r²SCAN's, as it was by 1.5 to 2 eV in our tests of three dioxides.", "r²SCAN can choose the wrong magnetic order, or give one to a crystal that really has none."], "caution": "The crystal's structure or ground state is in some doubt; see the notes after the results.", "structure": {"cell": {"a": 9.038, "c": 7.587}, "sites": [["Na", "18f", 0.0447, 0.2609, 0.6696], ["Am", "3a", 0, 0, 0], ["O", "18f", 0.0477, 0.2077, 0.1609]], "relaxed_in": "r²SCAN", "starting_structure": "a guess, made by putting other elements into another crystal's structure, with its cell estimated from like compounds, by learned potentials and a fit to DFT's volumes"}, "values": {"is_altermagnet": false, "largest_spin_moment_within_a_sphere_μB": 3.31}, "ground_state": {"method": "r²SCAN", "program": "dft", "energy_above_hull_meV_per_atom": 0, "magnetic_order": "antiferromagnetic", "kind_of_order_is_decided_in_this_method": false}, "notes_on_the_results": {"notes": ["In the calculated order, spins are opposed in 1/3 of the Am–Am pairs at 5.80 Å and in 2/3 at 7.27 Å. The real crystal's pattern can be another.", "It isn't an altermagnet, since a translation takes one spin's atoms to the other's, which makes the two spins' bands the same at every k-point. None of the orders that were searched is one.", "The remaining notes are on the crystal's structure and ground state.", "The magnetic order is undecided, since the lowest states are too close to rank with confidence.", "In its magnetic order, a distortion strains the crystal by up to 0.2% and shifts atoms by up to 0.01 Å, which is averaged out in the structure that is given."]}}